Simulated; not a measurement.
{"material": "amorphous SiO₂/largely crystalline HfO₂ with an oxide layer of Ce", "family": "dipole layers between amorphous silica and largely crystalline hafnia", "design": {"dopant": "Ce", "codopant": null, "share": 50}, "added_cations_1e14_per_cm2": {"Ce": 7.26}, "method": "Learned potentials made this structure. NEP89 quenched the two films, and PET-MAD relaxed them, and then, with every mass set to 25 u, melted the middle of the stack at 5000 K, held it at 3200 K for 4.5 ps, cooled it to 1400 K in 9 ps and then to 100 K, and relaxed it. r²SCAN at 500 eV (PAW, Γ point, dipole correction) then relaxed it for up to 12 steps, towards 0.12 eV/Å. Atoms tagged 0 stayed where the potentials put them, and those tagged 2 moved as one body. The undoped stacks' and crystalline oxides' values were calculated beforehand in the DFT code, with the same PAW files. A threshold shift is the vacuum step of a blank, which is the same stack with a layer of HfO₂, less this stack's.", "check_against_measurements": "This method missed its check: for six elements, differences between mean shifts were 0.32 V off, where 0.25 was allowed and predicting no change gives 0.44. That supports a large change's direction, and not its size. The other quantities are unchecked. No measured shift was compared for Ce.", "limits": "There is no silicon channel, gate metal or fixed charge, and the layer was put at the interface by hand. The potentials have no explicit long-range electrostatics. PET-MAD's energies favour large dipoles more than r²SCAN's do, so it probably exaggerates differences between layers. The slab's free faces can set its gap. The melt's height is fixed by an assumed volume for each oxide, which the added thickness mostly repeats.", "note": "This is one small glass. Its step scatters from glass to glass by 0.6 to 1.2 V, depending on the layer, so only the mean of many is a prediction. A state's shares are as the DFT code divides it among the atoms, and another division would give other shares.", "zero_of_the_shifts": "The blank only adds HfO₂ to HfO₂, which should shift nothing, yet its vacuum step lies 0.26 ± 0.05 V from that of the stack with no layer, for an unknown cause. So the zero of these shifts is unsure by about that much, and those from the blank were mostly more negative than the measured ones.", "threshold_shift_of_all_cells_V": {"mean": -0.481, "standard_error": 0.057, "cells": 124, "mean_from_the_stack_with_no_layer": -0.22}, "r2SCAN": {"vacuum_step_hafnia_less_silica_eV": -1.022, "slab_gap_eV": 1.535, "highest_filled_state_shares": {"O": 0.95, "Si": 0.0, "Hf": 0.04, "Ce": 0.0}, "lowest_empty_state_shares": {"O": 0.04, "Si": 0.0, "Hf": 0.0, "Ce": 0.96}, "threshold_shift_V": -0.498, "largest_force_left_eV_per_angstrom": 0.082, "dopants": {"Ce": {"effective_coordination_number": 5.11, "oxygen_bond_angstrom": 2.237, "share_of_its_oxygens_on_Si": 0.39, "share_of_its_oxygens_on_Hf": 0.52}}, "Si_O_Si_bridges": 41, "oxygens_on_one_Si": 14, "O_O_bonds": 0}, "structure_from_the_learned_potentials": {"cell_angstrom": [10.5, 10.5, 30.0], "elements": "O Si O Si O O O Si O O Si Si O O Si Si O Si O Si O O O O O O Si O O Si Si O Si O O O O O O O O O Si O Si Si Si Si O O O O O O O O Si Si O O O O Si Si O O Si O O O O Si O O Hf O Hf O O O O O O O Hf Hf O Hf O O O O O O O O O O O Hf O Hf O O O Hf Hf O Hf O Hf O O O O Hf O O O O O Hf Hf Hf O Hf O Hf O O O O O Hf Hf O Hf Hf Hf O Hf O Hf O O O O O Ce Ce O O O Ce Ce O Ce Ce O O O O O Ce Ce O O O", "tags": "100110101110011100010110001110011100100000011001011110001000101100111110121121111111111222122111222222212111222122212121222111112221211222211122111111111111111111111111", "positions_angstrom": [[6.074, 1.431, 12.407], [8.084, 5.656, 6.818], [2.458, 1.23, 8.014], [2.521, 10.327, 11.568], [4.146, 6.491, 10.198], [4.621, 7.228, 5.723], [2.45, 3.025, 10.08], [8.967, 0.831, 7.402], [6.114, 8.45, 11.035], [3.368, 9.12, 10.851], [2.98, 2.692, 11.563], [7.81, 8.662, 7.019], [7.625, 8.585, 8.652], [8.621, 6.845, 10.948], [3.345, 7.513, 11.193], [6.701, 9.335, 9.808], [8.011, 5.58, 8.446], [2.859, 3.557, 5.985], [8.404, 7.239, 6.491], [8.52, 0.35, 11.717], [5.014, 1.647, 7.46], [4.507, 4.9, 17.596], [8.782, 4.192, 13.258], [6.356, 9.006, 6.387], [0.539, 3.223, 8.182], [4.599, 8.04, 8.186], [5.806, 2.625, 11.39], [9.246, 4.362, 10.517], [8.209, 10.0, 13.038], [5.016, 5.669, 6.137], [3.93, 6.607, 8.612], [7.511, 0.072, 10.484], [1.217, 7.372, 9.432], [1.844, 3.07, 12.623], [9.648, 1.973, 6.453], [4.716, 5.544, 7.714], [1.432, 0.544, 10.564], [10.43, 6.488, 9.17], [6.643, 5.344, 6.053], [5.637, 10.237, 8.976], [2.336, 6.854, 8.37], [2.965, 3.714, 7.596], [6.07, 1.26, 8.607], [6.936, 3.792, 11.599], [5.618, 8.182, 12.607], [10.417, 3.417, 6.663], [4.815, 8.59, 6.657], [1.885, 3.211, 14.257], [9.85, 0.458, 8.696], [9.787, 9.896, 11.142], [6.049, 0.12, 16.181], [3.452, 1.14, 11.839], [1.77, 7.118, 10.976], [3.967, 4.629, 5.39], [7.546, 1.38, 7.96], [0.984, 8.976, 9.262], [7.56, 0.103, 16.814], [3.644, 0.997, 6.872], [3.87, 9.921, 6.442], [9.304, 4.615, 6.433], [4.423, 3.449, 11.809], [1.226, 3.705, 5.681], [9.03, 5.824, 9.757], [8.581, 3.567, 11.78], [8.76, 9.914, 6.614], [3.258, 1.998, 5.625], [0.218, 10.249, 9.848], [5.229, 9.494, 13.433], [5.806, 2.279, 9.822], [0.615, 2.505, 15.006], [4.16, 7.327, 12.583], [2.073, 2.758, 8.548], [8.618, 2.503, 20.74], [3.246, 9.109, 22.789], [2.922, 5.352, 16.222], [8.476, 7.812, 20.921], [1.494, 7.994, 23.074], [3.345, 2.438, 18.894], [4.924, 2.468, 20.984], [3.366, 7.82, 18.899], [0.035, 7.84, 14.001], [1.887, 3.916, 17.171], [6.595, 2.786, 19.078], [10.222, 10.059, 18.905], [4.828, 3.849, 19.342], [3.409, 6.642, 20.527], [6.848, 5.336, 18.682], [10.244, 0.082, 24.177], [8.493, 4.179, 24.603], [4.992, 4.178, 24.61], [5.185, 7.809, 16.714], [8.496, 1.373, 24.552], [1.496, 9.433, 24.601], [5.054, 0.046, 20.116], [8.297, 9.181, 16.967], [1.443, 7.391, 20.828], [10.243, 9.109, 22.788], [8.492, 9.431, 24.603], [4.993, 6.622, 24.553], [3.245, 5.329, 24.179], [10.241, 1.332, 22.592], [3.246, 0.078, 24.18], [1.491, 6.623, 24.546], [1.597, 10.356, 20.61], [1.49, 1.374, 24.549], [10.377, 0.98, 20.394], [10.046, 6.444, 20.511], [5.033, 7.801, 21.032], [6.744, 0.08, 24.179], [3.246, 3.859, 22.788], [8.492, 2.743, 23.077], [8.439, 10.477, 20.6], [6.74, 3.86, 22.79], [3.246, 1.332, 22.597], [4.994, 9.43, 24.606], [1.467, 3.594, 19.103], [6.738, 6.583, 22.597], [8.298, 5.318, 20.748], [6.741, 9.111, 22.787], [1.032, 9.895, 16.477], [10.243, 6.581, 22.593], [8.492, 7.994, 23.077], [6.742, 5.328, 24.181], [3.263, 1.03, 20.385], [2.841, 4.905, 19.772], [6.046, 6.054, 16.904], [9.974, 7.516, 18.826], [8.478, 9.035, 19.057], [1.496, 4.181, 24.603], [3.245, 6.582, 22.595], [4.997, 1.373, 24.555], [7.148, 0.234, 18.458], [8.495, 6.62, 24.547], [8.335, 3.942, 19.252], [6.689, 6.604, 20.459], [10.245, 3.857, 22.788], [4.994, 7.992, 23.078], [1.495, 2.743, 23.075], [10.245, 5.329, 24.176], [2.981, 10.447, 18.369], [6.775, 1.188, 20.37], [3.193, 2.406, 14.88], [4.993, 2.742, 23.08], [6.742, 1.334, 22.595], [5.107, 5.32, 20.654], [8.896, 1.943, 11.741], [4.76, 5.568, 15.223], [8.417, 1.281, 16.143], [5.073, 0.922, 14.323], [4.994, 9.304, 18.101], [8.974, 3.821, 17.358], [6.738, 7.203, 13.257], [2.158, 7.176, 16.378], [1.989, 1.291, 16.684], [8.985, 7.918, 12.81], [0.452, 1.912, 18.626], [1.397, 8.793, 18.643], [8.818, 3.232, 15.456], [3.351, 10.37, 15.507], [6.69, 7.957, 18.931], [6.441, 3.004, 14.626], [1.928, 9.762, 12.941], [2.045, 4.787, 14.546], [1.954, 8.728, 14.862], [6.224, 4.877, 13.833], [7.39, 5.377, 15.586], [10.376, 4.716, 19.536], [1.495, 2.47, 20.938]]}, "structure_after_r2SCAN": {"cell_angstrom": [10.5, 10.5, 30.0], "elements": "O Si O Si O O O Si O O Si Si O O Si Si O Si O Si O O O O O O Si O O Si Si O Si O O O O O O O O O Si O Si Si Si Si O O O O O O O O Si Si O O O O Si Si O O Si O O O O Si O O Hf O Hf O O O O O O O Hf Hf O Hf O O O O O O O O O O O Hf O Hf O O O Hf Hf O Hf O Hf O O O O Hf O O O O O Hf Hf Hf O Hf O Hf O O O O O Hf Hf O Hf Hf Hf O Hf O Hf O O O O O Ce Ce O O O Ce Ce O Ce Ce O O O O O Ce Ce O O O", "tags": "100110101110011100010110001110011100100000011001011110001000101100111110121121111111111222122111222222212111222122212121222111112221211222211122111111111111111111111111", "positions_angstrom": [[6.188, 1.538, 12.344], [8.084, 5.656, 6.818], [2.458, 1.23, 8.014], [2.575, 10.433, 11.482], [4.165, 6.528, 10.201], [4.621, 7.228, 5.723], [2.492, 3.096, 10.052], [8.967, 0.831, 7.402], [6.137, 8.482, 11.016], [3.398, 9.193, 10.802], [3.076, 2.808, 11.515], [7.81, 8.662, 7.019], [7.625, 8.585, 8.652], [8.616, 6.806, 10.968], [3.376, 7.589, 11.168], [6.726, 9.358, 9.796], [8.011, 5.58, 8.446], [2.859, 3.557, 5.985], [8.404, 7.239, 6.491], [8.567, 0.394, 11.684], [5.014, 1.647, 7.46], [4.799, 5.205, 17.464], [8.939, 4.276, 13.126], [6.356, 9.006, 6.387], [0.539, 3.223, 8.182], [4.599, 8.04, 8.186], [5.896, 2.716, 11.322], [9.348, 4.353, 10.415], [8.267, 10.084, 13.032], [5.016, 5.669, 6.137], [3.93, 6.607, 8.612], [7.549, 0.089, 10.468], [1.221, 7.375, 9.432], [1.987, 3.269, 12.585], [9.648, 1.973, 6.453], [4.716, 5.544, 7.714], [1.46, 0.607, 10.484], [10.43, 6.488, 9.17], [6.643, 5.344, 6.053], [5.637, 10.237, 8.976], [2.336, 6.854, 8.37], [2.965, 3.714, 7.596], [6.07, 1.26, 8.607], [7.052, 3.858, 11.501], [5.649, 8.293, 12.59], [10.417, 3.417, 6.663], [4.815, 8.59, 6.657], [2.113, 3.501, 14.198], [9.85, 0.458, 8.696], [9.829, 9.923, 11.135], [6.285, 0.334, 16.074], [3.512, 1.244, 11.755], [1.802, 7.169, 10.974], [3.967, 4.629, 5.39], [7.546, 1.38, 7.96], [0.984, 8.976, 9.262], [7.813, 0.34, 16.673], [3.644, 0.997, 6.872], [3.87, 9.921, 6.442], [9.304, 4.615, 6.433], [4.529, 3.549, 11.747], [1.226, 3.705, 5.681], [9.036, 5.833, 9.742], [8.689, 3.597, 11.686], [8.76, 9.914, 6.614], [3.258, 1.998, 5.625], [0.246, 10.267, 9.826], [5.281, 9.624, 13.378], [5.83, 2.326, 9.779], [0.849, 2.808, 14.971], [4.198, 7.434, 12.561], [2.073, 2.758, 8.548], [8.951, 2.776, 20.557], [3.558, 9.388, 22.622], [3.194, 5.648, 16.115], [8.787, 8.095, 20.754], [1.806, 8.274, 22.907], [3.649, 2.716, 18.72], [5.218, 2.752, 20.813], [3.669, 8.085, 18.739], [0.108, 7.991, 13.977], [2.18, 4.214, 17.049], [6.907, 3.07, 18.924], [10.495, 10.363, 18.784], [5.136, 4.12, 19.186], [3.725, 6.916, 20.375], [7.17, 5.626, 18.504], [10.557, 0.361, 24.01], [8.805, 4.459, 24.436], [5.304, 4.458, 24.444], [5.507, 8.063, 16.558], [8.808, 1.653, 24.385], [1.808, 9.713, 24.434], [5.361, 0.334, 19.976], [8.555, 9.423, 16.819], [1.755, 7.673, 20.652], [10.556, 9.389, 22.621], [8.805, 9.711, 24.436], [5.306, 6.901, 24.387], [3.558, 5.608, 24.012], [10.553, 1.611, 22.426], [3.558, 0.358, 24.013], [1.803, 6.903, 24.379], [1.895, 10.637, 20.461], [1.802, 1.654, 24.383], [10.663, 1.26, 20.256], [10.354, 6.732, 20.353], [5.344, 8.077, 20.854], [7.056, 0.359, 24.012], [3.559, 4.139, 22.621], [8.805, 3.023, 22.91], [8.718, 10.752, 20.472], [7.052, 4.14, 22.623], [3.558, 1.612, 22.43], [5.307, 9.71, 24.44], [1.774, 3.898, 18.984], [7.051, 6.862, 22.43], [8.609, 5.598, 20.598], [7.054, 9.39, 22.62], [1.244, 10.169, 16.422], [10.556, 6.861, 22.426], [8.805, 8.274, 22.91], [7.055, 5.608, 24.014], [3.57, 1.318, 20.23], [3.159, 5.172, 19.637], [6.347, 6.311, 16.732], [10.285, 7.811, 18.675], [8.782, 9.308, 18.916], [1.809, 4.461, 24.436], [3.558, 6.862, 22.429], [5.31, 1.652, 24.389], [7.447, 0.508, 18.313], [8.808, 6.9, 24.38], [8.635, 4.234, 19.108], [6.998, 6.878, 20.302], [10.557, 4.137, 22.621], [5.306, 8.272, 22.911], [1.808, 3.023, 22.909], [10.557, 5.609, 24.009], [3.295, 10.722, 18.242], [7.078, 1.469, 20.221], [3.435, 2.712, 14.791], [5.305, 3.022, 22.913], [7.055, 1.614, 22.429], [5.426, 5.593, 20.488], [8.98, 1.977, 11.678], [5.003, 5.818, 15.092], [8.66, 1.509, 15.981], [5.212, 1.089, 14.266], [5.294, 9.545, 17.997], [9.29, 4.084, 17.229], [6.8, 7.35, 13.244], [2.396, 7.45, 16.3], [2.218, 1.604, 16.629], [9.042, 8.002, 12.803], [0.828, 2.168, 18.444], [1.698, 9.096, 18.565], [9.042, 3.482, 15.334], [3.5, 10.654, 15.37], [6.995, 8.234, 18.783], [6.617, 3.176, 14.541], [1.952, 9.913, 12.857], [2.287, 5.085, 14.436], [2.019, 8.986, 14.812], [6.376, 5.015, 13.69], [7.654, 5.569, 15.388], [10.682, 5.007, 19.383], [1.802, 2.749, 20.767]]}, "run_times": ["melt and quench of 2 cells with the learned potential PET-MAD, 64 runs (168 atoms): 2,114 to 5,692 s each on 4 vCPUs (AMD EPYC, Intel Xeon).", "r²SCAN relaxation, 128 runs (168 atoms): 595 to 18,327 s each on 16 vCPUs (AMD EPYC, Intel Xeon).", "HSE06 single point, 4 runs (168 atoms): 548 to 1,435 s each on 16 vCPUs (AMD EPYC, Intel Xeon)."]}